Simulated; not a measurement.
{"material": "amorphous SiO₂/largely crystalline HfO₂ with an oxide layer of 75% Nb and 25% B", "family": "dipole layers between amorphous silica and largely crystalline hafnia", "design": {"dopant": "Nb", "codopant": "B", "share": 25}, "added_cations_1e14_per_cm2": {"B": 1.81, "Nb": 5.44}, "method": "Learned potentials made this structure. NEP89 quenched the two films, and PET-MAD relaxed them, and then, with every mass set to 25 u, melted the middle of the stack at 5000 K, held it at 3200 K for 4.5 ps, cooled it to 1400 K in 9 ps and then to 100 K, and relaxed it. r²SCAN at 500 eV (PAW, Γ point, dipole correction) then relaxed it for up to 12 steps, towards 0.12 eV/Å. Atoms tagged 0 stayed where the potentials put them, and those tagged 2 moved as one body. The undoped stacks' and crystalline oxides' values were calculated beforehand in the DFT code, with the same PAW files. A threshold shift is the vacuum step of a blank, which is the same stack with a layer of HfO₂, less this stack's.", "check_against_measurements": "This method missed its check: for six elements, differences between mean shifts were 0.32 V off, where 0.25 was allowed and predicting no change gives 0.44. That supports a large change's direction, and not its size. The other quantities are unchecked. No measured shift was compared for B. No measured shift was compared for Nb.", "limits": "There is no silicon channel, gate metal or fixed charge, and the layer was put at the interface by hand. The potentials have no explicit long-range electrostatics. PET-MAD's energies favour large dipoles more than r²SCAN's do, so it probably exaggerates differences between layers. The slab's free faces can set its gap. The melt's height is fixed by an assumed volume for each oxide, which the added thickness mostly repeats.", "note": "This is one small glass. Its step scatters from glass to glass by 0.6 to 1.2 V, depending on the layer, so only the mean of many is a prediction. A state's shares are as the DFT code divides it among the atoms, and another division would give other shares.", "zero_of_the_shifts": "The blank only adds HfO₂ to HfO₂, which should shift nothing, yet its vacuum step lies 0.26 ± 0.05 V from that of the stack with no layer, for an unknown cause. So the zero of these shifts is unsure by about that much, and those from the blank were mostly more negative than the measured ones. This layer's mean shift is negative from the blank and positive from the stack with no layer, so the calculation doesn't show which way it moves a threshold.", "threshold_shift_of_all_cells_V": {"mean": -0.247, "standard_error": 0.063, "cells": 122, "mean_from_the_stack_with_no_layer": 0.011}, "r2SCAN": {"vacuum_step_hafnia_less_silica_eV": -1.063, "slab_gap_eV": 2.822, "highest_filled_state_shares": {"O": 0.96, "Si": 0.0, "Hf": 0.04, "Nb": 0.0, "B": 0.0}, "lowest_empty_state_shares": {"O": 0.31, "Si": 0.0, "Hf": 0.02, "Nb": 0.66, "B": 0.0}, "threshold_shift_V": -0.457, "largest_force_left_eV_per_angstrom": 0.117, "dopants": {"B": {"effective_coordination_number": 2.95, "oxygen_bond_angstrom": 1.374, "share_of_its_oxygens_on_Si": 0.0, "share_of_its_oxygens_on_Hf": 0.5}, "Nb": {"effective_coordination_number": 4.79, "oxygen_bond_angstrom": 1.93, "share_of_its_oxygens_on_Si": 0.19, "share_of_its_oxygens_on_Hf": 0.58}}, "Si_O_Si_bridges": 44, "oxygens_on_one_Si": 8, "O_O_bonds": 0}, "structure_from_the_learned_potentials": {"cell_angstrom": [10.5, 10.5, 30.0], "elements": "O Si O Si O O O Si O O Si Si O O Si Si O Si O Si O O O O O O Si O O Si Si O Si O O O O O O O O O Si O Si Si Si Si O O O O O O O O Si Si O O O O Si Si O O Si O O O O Si O O Hf O Hf O O O O O O O Hf Hf O Hf O O O O O O O O O O O Hf O Hf O O O Hf Hf O Hf O Hf O O O O Hf O O O O O Hf Hf Hf O Hf O Hf O O O O O Hf Hf O Hf Hf Hf O Hf O Hf O Nb Nb O O O O B Nb Nb O O Nb B O Nb O O O O O O O O O O O", "tags": "10011010111001110001011000111001110010000001100101111000100010110011111012112111111111122212211122222221211122212221212122211111222121122221112211111111111111111111111111", "positions_angstrom": [[5.998, 0.747, 11.455], [8.084, 5.656, 6.794], [2.458, 1.23, 7.99], [0.454, 1.45, 12.207], [4.134, 6.224, 10.154], [4.621, 7.228, 5.699], [2.452, 2.915, 10.062], [8.967, 0.831, 7.378], [2.08, 9.204, 13.107], [4.126, 9.426, 11.323], [2.906, 3.15, 11.598], [7.81, 8.662, 6.995], [7.625, 8.585, 8.628], [0.985, 5.333, 13.932], [3.075, 6.224, 11.39], [5.533, 9.924, 10.637], [8.011, 5.58, 8.422], [2.859, 3.557, 5.961], [8.404, 7.239, 6.467], [9.925, 5.869, 13.857], [5.014, 1.647, 7.436], [8.31, 6.888, 10.624], [10.39, 0.42, 13.388], [6.356, 9.006, 6.363], [0.539, 3.223, 8.158], [4.599, 8.04, 8.162], [5.93, 2.37, 11.271], [9.216, 4.435, 10.424], [3.062, 9.833, 16.139], [5.016, 5.669, 6.113], [3.93, 6.607, 8.588], [6.608, 8.778, 10.984], [1.232, 7.378, 9.398], [2.737, 4.735, 11.88], [9.648, 1.973, 6.429], [4.716, 5.544, 7.691], [0.695, 0.547, 10.891], [10.43, 6.488, 9.146], [6.643, 5.344, 6.029], [5.637, 10.237, 8.952], [2.336, 6.854, 8.346], [2.965, 3.714, 7.572], [6.07, 1.26, 8.584], [9.769, 2.535, 12.039], [3.588, 8.762, 12.721], [10.417, 3.417, 6.64], [4.815, 8.59, 6.633], [7.957, 8.398, 10.198], [9.85, 0.458, 8.672], [9.217, 9.334, 10.62], [7.662, 1.384, 13.399], [1.871, 2.236, 12.489], [1.746, 7.02, 10.897], [3.967, 4.629, 5.366], [7.546, 1.38, 7.936], [0.984, 8.976, 9.238], [4.18, 8.822, 15.578], [3.644, 0.997, 6.848], [3.87, 9.921, 6.418], [9.304, 4.615, 6.409], [4.476, 2.823, 11.853], [1.226, 3.705, 5.657], [9.028, 5.821, 9.643], [8.741, 3.764, 11.819], [8.76, 9.914, 6.59], [3.258, 1.998, 5.601], [10.447, 10.071, 9.851], [5.455, 8.863, 16.606], [5.919, 2.457, 9.655], [6.895, 6.78, 16.133], [7.868, 4.018, 17.005], [2.073, 2.758, 8.524], [8.522, 7.292, 20.878], [3.31, 9.044, 22.812], [8.484, 3.425, 19.006], [4.744, 1.763, 16.641], [1.558, 7.93, 23.098], [3.318, 2.596, 18.876], [0.087, 3.034, 18.489], [1.819, 5.12, 16.834], [9.293, 5.464, 18.7], [4.974, 5.151, 20.992], [4.866, 2.351, 20.969], [3.784, 4.817, 14.71], [3.141, 1.283, 20.577], [3.4, 6.41, 20.513], [8.933, 2.606, 20.8], [10.309, 0.017, 24.201], [8.557, 4.115, 24.627], [5.056, 4.114, 24.634], [3.347, 7.631, 18.775], [8.56, 1.309, 24.576], [1.561, 9.369, 24.624], [5.018, 7.668, 20.972], [0.02, 10.31, 15.899], [8.974, 7.74, 17.091], [10.308, 9.045, 22.811], [8.557, 9.367, 24.626], [5.058, 6.558, 24.577], [3.31, 5.264, 24.203], [10.305, 1.268, 22.616], [3.31, 0.014, 24.203], [1.555, 6.559, 24.57], [7.102, 4.57, 19.918], [1.554, 1.31, 24.573], [10.388, 1.203, 20.473], [1.854, 4.013, 18.534], [6.543, 2.563, 18.504], [6.809, 0.015, 24.203], [3.311, 3.795, 22.812], [8.557, 2.679, 23.101], [9.618, 2.234, 15.575], [6.804, 3.796, 22.813], [3.31, 1.268, 22.621], [5.059, 9.366, 24.63], [0.53, 8.963, 14.294], [6.803, 6.518, 22.621], [1.17, 0.32, 18.327], [6.806, 9.046, 22.811], [1.548, 2.495, 20.881], [10.308, 6.517, 22.616], [8.557, 7.93, 23.1], [6.807, 5.264, 24.205], [10.344, 6.692, 20.2], [3.84, 5.156, 18.82], [4.772, 6.646, 17.568], [8.14, 9.397, 14.984], [1.898, 9.046, 19.351], [1.561, 4.117, 24.626], [3.31, 6.518, 22.619], [5.062, 1.309, 24.579], [1.459, 5.31, 19.971], [8.56, 6.556, 24.571], [5.197, 3.708, 19.609], [6.668, 6.484, 20.563], [10.309, 3.793, 22.811], [5.058, 7.928, 23.102], [1.56, 2.679, 23.099], [10.309, 5.265, 24.2], [1.697, 7.69, 20.963], [3.169, 0.89, 17.392], [1.555, 10.402, 20.834], [5.057, 2.678, 23.103], [6.807, 1.27, 22.619], [7.46, 8.714, 16.581], [2.245, 5.892, 15.231], [7.334, 1.107, 16.069], [1.385, 7.575, 15.386], [9.45, 5.62, 15.414], [1.788, 2.216, 16.646], [4.897, 4.427, 15.393], [8.416, 5.898, 16.906], [8.708, 0.802, 14.601], [8.994, 4.906, 12.96], [9.08, 10.174, 20.117], [6.398, 2.587, 16.51], [8.558, 10.476, 18.921], [3.63, 7.117, 12.63], [0.122, 1.396, 16.967], [6.422, 6.9, 18.593], [4.529, 9.108, 14.02], [9.938, 7.458, 13.537], [3.82, 7.217, 15.794], [7.679, 9.766, 18.156], [3.613, 10.43, 19.121], [5.076, 4.783, 16.721], [5.852, 3.559, 14.922], [9.06, 1.212, 18.391], [0.282, 8.031, 18.895], [7.173, 3.311, 11.751]]}, "structure_after_r2SCAN": {"cell_angstrom": [10.5, 10.5, 30.0], "elements": "O Si O Si O O O Si O O Si Si O O Si Si O Si O Si O O O O O O Si O O Si Si O Si O O O O O O O O O Si O Si Si Si Si O O O O O O O O Si Si O O O O Si Si O O Si O O O O Si O O Hf O Hf O O O O O O O Hf Hf O Hf O O O O O O O O O O O Hf O Hf O O O Hf Hf O Hf O Hf O O O O Hf O O O O O Hf Hf Hf O Hf O Hf O O O O O Hf Hf O Hf Hf Hf O Hf O Hf O Nb Nb O O O O B Nb Nb O O Nb B O Nb O O O O O O O O O O O", "tags": "10011010111001110001011000111001110010000001100101111000100010110011111012112111111111122212211122222221211122212221212122211111222121122221112211111111111111111111111111", "positions_angstrom": [[6.005, 0.764, 11.476], [8.084, 5.656, 6.794], [2.458, 1.23, 7.99], [0.594, 1.448, 12.167], [4.135, 6.226, 10.154], [4.621, 7.228, 5.699], [2.493, 2.931, 10.049], [8.967, 0.831, 7.378], [2.086, 9.234, 13.032], [4.14, 9.401, 11.282], [2.979, 3.173, 11.576], [7.81, 8.662, 6.995], [7.625, 8.585, 8.628], [1.113, 5.214, 14.151], [3.071, 6.23, 11.384], [5.549, 9.936, 10.643], [8.011, 5.58, 8.422], [2.859, 3.557, 5.961], [8.404, 7.239, 6.467], [10.047, 5.756, 14.01], [5.014, 1.647, 7.436], [8.313, 6.904, 10.623], [10.598, 0.445, 13.38], [6.356, 9.006, 6.363], [0.539, 3.223, 8.158], [4.599, 8.04, 8.162], [5.998, 2.387, 11.269], [9.242, 4.465, 10.453], [3.374, 9.754, 16.234], [5.016, 5.669, 6.113], [3.93, 6.607, 8.588], [6.643, 8.815, 11.0], [1.229, 7.38, 9.395], [2.73, 4.744, 11.879], [9.648, 1.973, 6.429], [4.716, 5.544, 7.691], [0.773, 0.546, 10.844], [10.43, 6.488, 9.146], [6.643, 5.344, 6.029], [5.637, 10.237, 8.952], [2.336, 6.854, 8.346], [2.965, 3.714, 7.572], [6.07, 1.26, 8.584], [9.916, 2.529, 11.966], [3.584, 8.766, 12.688], [10.417, 3.417, 6.64], [4.815, 8.59, 6.633], [7.974, 8.418, 10.199], [9.85, 0.458, 8.672], [9.238, 9.351, 10.622], [7.938, 1.453, 13.436], [2.007, 2.212, 12.474], [1.746, 7.022, 10.891], [3.967, 4.629, 5.366], [7.546, 1.38, 7.936], [0.984, 8.976, 9.238], [4.486, 8.828, 15.527], [3.644, 0.997, 6.848], [3.87, 9.921, 6.418], [9.304, 4.615, 6.409], [4.556, 2.903, 11.825], [1.226, 3.705, 5.657], [9.026, 5.831, 9.651], [8.847, 3.74, 11.845], [8.76, 9.914, 6.59], [3.258, 1.998, 5.601], [10.466, 10.079, 9.845], [5.91, 9.209, 16.216], [5.96, 2.46, 9.653], [7.022, 6.94, 16.272], [8.093, 3.985, 17.073], [2.073, 2.758, 8.524], [8.92, 7.06, 20.951], [3.707, 8.739, 22.871], [8.855, 3.236, 19.03], [5.063, 1.734, 16.68], [1.955, 7.624, 23.157], [3.67, 2.417, 18.989], [0.431, 3.038, 18.412], [2.334, 5.169, 16.814], [9.565, 5.376, 18.77], [5.336, 4.891, 21.057], [5.273, 2.059, 21.027], [4.107, 4.842, 14.545], [3.531, 1.041, 20.634], [3.799, 6.17, 20.547], [9.365, 2.342, 20.791], [10.705, -0.289, 24.26], [8.954, 3.809, 24.686], [5.453, 3.808, 24.693], [3.776, 7.421, 18.819], [8.957, 1.003, 24.635], [1.957, 9.063, 24.683], [5.444, 7.388, 20.993], [0.414, 10.309, 15.941], [9.23, 7.706, 17.1], [10.704, 8.739, 22.87], [8.954, 9.061, 24.686], [5.454, 6.252, 24.636], [3.706, 4.959, 24.262], [10.702, 0.962, 22.675], [3.707, -0.292, 24.262], [1.952, 6.253, 24.628], [7.521, 4.256, 20.12], [1.951, 1.004, 24.632], [10.796, 0.909, 20.589], [2.286, 3.874, 18.409], [6.884, 2.434, 18.486], [7.205, -0.291, 24.262], [3.707, 3.489, 22.871], [8.953, 2.373, 23.16], [9.992, 2.24, 15.623], [7.201, 3.49, 22.872], [3.707, 0.962, 22.68], [5.455, 9.06, 24.689], [0.62, 8.909, 14.323], [7.2, 6.213, 22.68], [1.525, 0.26, 18.411], [7.202, 8.74, 22.87], [1.914, 2.195, 20.98], [10.704, 6.211, 22.675], [8.954, 7.624, 23.159], [7.203, 4.958, 24.264], [10.749, 6.489, 20.224], [4.264, 4.917, 18.823], [5.115, 6.399, 17.558], [8.71, 9.378, 14.904], [2.298, 8.834, 19.358], [1.958, 3.811, 24.685], [3.706, 6.212, 22.678], [5.458, 1.003, 24.638], [1.841, 5.101, 19.909], [8.956, 6.25, 24.63], [5.587, 3.452, 19.704], [7.091, 6.192, 20.639], [10.706, 3.487, 22.87], [5.455, 7.622, 23.161], [1.956, 2.373, 23.158], [10.706, 4.959, 24.259], [2.106, 7.444, 20.987], [3.529, 0.793, 17.466], [1.966, 10.106, 20.881], [5.454, 2.372, 23.162], [7.203, 0.964, 22.678], [7.788, 8.794, 16.465], [2.567, 5.89, 15.147], [7.663, 1.063, 16.077], [1.773, 7.594, 15.247], [9.461, 5.595, 15.524], [2.198, 2.208, 16.749], [5.178, 4.342, 15.228], [8.529, 5.916, 17.13], [9.019, 0.872, 14.608], [9.152, 4.803, 13.046], [9.456, 10.001, 19.983], [6.695, 2.562, 16.473], [8.892, 10.38, 18.833], [3.602, 7.108, 12.645], [0.492, 1.377, 17.01], [6.837, 6.36, 18.592], [4.567, 9.104, 13.935], [10.124, 7.322, 13.612], [4.237, 7.229, 15.871], [7.926, 9.721, 18.122], [3.986, 10.236, 19.129], [5.349, 4.65, 16.571], [6.12, 3.437, 14.807], [9.387, 1.119, 18.3], [0.68, 7.822, 18.909], [7.278, 3.27, 11.756]]}, "run_times": ["melt and quench of 2 cells with the learned potential PET-MAD, 64 runs (170 atoms): 2,084 to 5,626 s each on 4 vCPUs (AMD EPYC, Intel Xeon).", "r²SCAN relaxation, 126 runs (170 atoms): 123 to 1,141 s each on 16 vCPUs (AMD EPYC, Intel Xeon).", "HSE06 single point, 4 runs (170 atoms): 560 to 1,243 s each on 16 vCPUs (Intel Xeon)."]}